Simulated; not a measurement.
{"formula": "ZrFe2", "space_group": "Fd-3m", "property": "the elastic constants, and the bulk, shear and Young's moduli, in a hybrid", "method": {"name": "small strains in a hybrid, starting from the crystal as relaxed in B3LYP", "program": "dft", "run_in": "B3LYP", "in_general": "The crystal is strained slightly along each independent direction, in the hybrid that relaxed it and its own magnetic order. Each cell's atoms are relaxed on a coarse k-mesh, and r²SCAN's change of stress on a fine one corrects for that, except in a magnetic or correlated insulator, or where a strain nearly closes r²SCAN's gap. The moduli are Hill's means at 0 K. The DFT code relaxes the crystal and each strained cell's atoms, and gives the stresses. Our own scripts combine them and fit the constants.", "caveats": ["Those differ slightly, which adds to the error of any difference between the runs, and can by itself fail a check."]}, "caution": "Some of these results are doubtful; see the notes after them.", "structure": {"origin_choice": 2, "cell": {"a": 7.242}, "sites": [["Zr", "8a", 0.125, 0.125, 0.125], ["Fe", "16d", 0.5, 0.5, 0.5]], "relaxed_in": "B3LYP", "starting_structure": "a measured one from the Crystallography Open Database"}, "values": {"bulk_modulus_in_GPa": null, "shear_modulus_in_GPa": null, "Young's_modulus_in_GPa": null}, "notes_on_the_results": {"notes": ["There are no reliable elastic constants in B3LYP. A strained cell lies 1.1 meV per atom lower than it would if its stress were linear in the strain, so the stresses give no reliable elastic constants. That can happen where a strain lets an open shell's orbitals or spins settle into another state, or where the crystal is near an instability.", "A linear fit to the stresses all the same gives, in GPa, C₁₁ = 192, C₁₂ = 81.4, C₄₄ = 52.8 (atoms relaxed under strains of about 2%). Hill's mean of those gives a bulk modulus of 118 GPa and a shear modulus of 53.8 GPa. These numbers may be far off, and don't count as results."]}, "run_times": {"this_calculation": ["r²SCAN relaxation in a fixed cell for the elastic constants, 3 runs (6 atoms, 13×13×13 k-mesh, spin-polarised): from 16 s (1 step) to 98 s (3 steps) on 16 vCPUs (AMD EPYC), summing to 3.5 min.", "B3LYP relaxation in a fixed cell for the elastic constants, 3 runs (6 atoms, 5×5×5 k-mesh, spin-polarised): from 27 s (1 step) to 3.1 min (3 steps) on 16 vCPUs (AMD EPYC), summing to 5.5 min.", "r²SCAN single point for the elastic constants, 5 runs (6 atoms, spin-polarised): from 10 s (5×5×5 k-mesh) to 16 s (6×6×6 k-mesh) on 4 vCPUs (AMD EPYC), summing to 67 s.", "r²SCAN single point for the elastic constants (6 atoms, 13×13×13 k-mesh, spin-polarised): 29 s on 4 vCPUs (AMD EPYC).", "r²SCAN single point for the elastic constants, 2 runs (6 atoms, 13×13×13 k-mesh, spin-polarised): 31 to 40 s each on 16 vCPUs (AMD EPYC).", "B3LYP single point for the elastic constants, 2 runs (6 atoms, 6×6×6 k-mesh, spin-polarised): 93 to 94 s each on 16 vCPUs (AMD EPYC).", "Together these used 3.6 vCPU-hours."]}}